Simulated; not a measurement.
{"formula": "Y2Fe2RhIr2B4", "space_group": "Fmmm", "property": "Bader charges", "method": {"name": "r²SCAN, with Bader's analysis of the density", "program": "our DFT code", "known_error": "In our tests on over 100 crystals, our DFT code's and VASP's mean charges of an element differed by 0.01 e in the median, and by about 0.3 e at most, in perchlorates, where our DFT code's match a calculation with all the electrons."}, "notes": ["A Bader charge is not an oxidation state: in a salt it's usually smaller, and in an alloy it also counts how the atoms share the space.", "Our own script averages the atoms' charges, and gives any maximum of the density on a bond between two like atoms of a non-metal or metalloid to those atoms.", "Electrons between the atoms, as in an electride, count as an atom's unless the density has a maximum there.", "The values leave out spin–orbit coupling.", "The remaining notes are on the crystal's structure and ground state.", "r²SCAN puts the magnetic metals Cr, Fe and Co too low in energy beside many of their compounds, so one that has been made can seem unstable, most of all where that element is among its competing phases.", "r²SCAN can give a metal moments that are too large, or that the real one lacks, and can choose the wrong order."], "caution": "The crystal's structure or ground state is in some doubt; see the notes after the results.", "structure": {"cell": {"a": 5.334, "b": 9.79, "c": 11.299}, "sites": [["Y", "8i", 0, 0, 0.3566], ["Fe", "8e", 0.25, 0.25, 0], ["Rh", "4a", 0, 0, 0], ["Ir", "8f", 0.25, 0.25, 0.25], ["B", "16m", 0, 0.1617, 0.1273]], "relaxed_in": "r²SCAN", "starting_structure": "a calculated one from the Open Quantum Materials Database"}, "values": {"mean_charges_e": {"Y": 1.75, "Fe": 0.23, "Rh": -0.89, "Ir": -1.06, "B": -0.24}, "mean_basin_volumes_Å3": {"Y": 14.8, "Fe": 12.4, "Rh": 18.9, "Ir": 19.1, "B": 9.0}}, "ground_state": {"method": "r²SCAN", "program": "our DFT code", "energy_above_hull_meV_per_atom": 65, "magnetic_order": "antiferromagnetic", "kind_of_order_is_decided_in_this_method": false}, "notes_on_the_results": {"notes": ["The remaining notes are on the crystal's structure and ground state.", "The magnetic order is undecided, since the lowest states are too close to rank with confidence."]}, "run_times": {"this_property": ["Our DFT code, r²SCAN single point with Bader charges (22 atoms, 384 k-points, spin-polarised): 94 s on 16 vCPUs (Intel Xeon)."]}}